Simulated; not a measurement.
{"formula": "SrF2", "space_group": "Fm-3m", "property": "an insulator's quasiparticle gap, as photoemission measures it", "method": {"name": "G₀W₀, starting from the crystal as relaxed in r²SCAN", "program": "dft", "settings": {"start": "r²SCAN"}, "as_run": ["G₀W₀ from r²SCAN, by the DFT code, on the structure that r²SCAN relaxed in the DFT code, with the screening's full dependence on frequency and without spin–orbit coupling or phonons."], "by_quantity": ["band gap, least direct gap: G₀W₀ from r²SCAN"], "in_general": "One step of many-body perturbation theory corrects a starting functional's band edges for screened exchange and correlation. Excitons, phonons and spin–orbit coupling, which usually lower absorption edges, are left out. Started from r²SCAN it averaged 0.1 eV above 24 simple solids' measured gaps, and started from HSE06 0.3, scattering by 0.2. From r²SCAN, shallow filled d levels left gaps too narrow, by 1.4 eV in CuCl and 0.5 in ZnO, probably partly because our basis is incomplete. The DFT code calculates the quasiparticle levels. Our own scripts extrapolate them in plane waves and k-points, interpolate the corrections onto the crystal's denser bands, and for heavy atoms may estimate spin–orbit coupling from its effect in r²SCAN."}, "notes": ["G₀W₀ from r²SCAN, by the DFT code, on the structure that r²SCAN relaxed in the DFT code, with the screening's full dependence on frequency and without spin–orbit coupling or phonons."], "values": {"band_gap_by_G₀W₀_from_r²SCAN_in_eV": 11.08, "least_direct_gap_by_G₀W₀_from_r²SCAN_in_eV": 11.2, "excess_of_the_least_direct_gap_over_the_band_gap_by_G₀W₀_from_r²SCAN_in_eV": 0.11}, "structure": {"cell": {"a": 5.791}, "sites": [["Sr", "4a", 0, 0, 0], ["F", "8c", 0.25, 0.25, 0.25]], "relaxed_in": "r²SCAN", "starting_structure": "a measured one from the Crystallography Open Database"}, "notes_on_the_results": {"notes": ["Band gap by G₀W₀: 11.08 eV, indirect, from X to Γ. The least direct gap is 11.20 eV, at Γ.", "In r²SCAN, G₀W₀'s two edge states lie 7.60 eV apart. With bare exact exchange in place of r²SCAN's exchange and correlation they would lie 18.7 eV apart, so screening takes back 7.6 eV. The quasiparticles' weights Z are 0.81 at the top and 0.90 at the bottom.", "Convergence: 128 k-points, with the screening and the empty bands cut off at 100 eV, give an unconverged 10.29 eV. Extrapolating the mesh, from 64 and 128 points, changes that by −0.01 eV. Extrapolating the basis, by runs with harder PAW files and cutoffs of up to 600 eV on a coarser mesh, changes it by +0.81 eV. The numerical error is about ±0.09 eV, mostly from the basis.", "Spin–orbit coupling changes r²SCAN's gap by under 0.02 eV."], "on_the_method": {"caveats": ["The numerical error is about ±0.09 eV, mostly from the basis."], "uncertainty_of_the_calculation": {"band gap": "0.09 eV"}}}, "run_times": {"this_calculation": ["G₀W₀@r²SCAN quasiparticle energies with their ground state, 6 runs (3 atoms): from 2 s (2×2×2 k-mesh, 122 bands, 100 eV screening cutoff) to 5.2 min (2×2×2 k-mesh, 1,632 bands, 600 eV screening cutoff) on 4 vCPUs (Intel Xeon), summing to 7.0 min.", "r²SCAN+SOC single point with band energies (3 atoms, 6×6×6 k-mesh, with a search for the band edges over many further k-points): 10 s on 4 vCPUs (Intel Xeon).", "Together these used 29 vCPU-minutes."]}}